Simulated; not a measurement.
{"title": "Co-reactant's ligand exchange, on α-cristobalite SiO₂(101) with 4.9 single silanols per nm²: first Sn(tBu)(NMe₂)₃ binds at O–H and loses NMe₂ as HNMe₂; and in this step NH₃ replaces the grafted group's NMe₂ with NH₂, releasing HNMe₂", "sort": "co-reactant's ligand exchange", "process": "Steps of this sort occur in a co-reactant's half-cycle of atomic layer deposition. These molecules and this surface are one of many combinations that were calculated for comparison, and need not be a working process.", "equation": "O–Sn(tBu)(NMe₂)₂* + NH₃ → O–Sn(tBu)(NH₂)(NMe₂)* + HNMe₂", "notation": "A star marks what is bound to the surface. The atoms before a grafted atom count the surface's hydrogens that its ligands have taken, and it may be bonded to more. tBu is tert-butyl and NMe₂ is dimethylamido.", "surface": "α-cristobalite SiO₂(101) with 4.9 single silanols per nm², carrying the product of O–H* + Sn(tBu)(NMe₂)₃ → O–Sn(tBu)(NMe₂)₂* + HNMe₂. Its Sn atom is bonded to one O of the face's own", "molecules": ["Sn(tBu)(NMe₂)₃, (tert-butyl)tris(dimethylamido)tin", "NH₃, ammonia", "HNMe₂, dimethylamine"], "series": [{"series": "on α-cristobalite SiO₂(101) with 4.9 single silanols per nm²: first a precursor of Sn binds at O–H and loses NMe₂ as HNMe₂; and in this step NH₃ replaces the grafted group's NMe₂ with NH₂, releasing HNMe₂", "what_changes": "the rest of the precursor", "here": "Sn(tBu)(NMe₂)₃"}, {"series": "on α-cristobalite SiO₂(101) with 4.9 single silanols per nm²: first Sn(tBu)(NMe₂)₃ binds at O–H and loses NMe₂ as HNMe₂; and in this step HY replaces the grafted group's NMe₂ with Y, releasing HNMe₂", "what_changes": "the molecule HY", "here": "NH₃"}], "method": {"slab": "The slab was cut from the bulk crystal, with two sheets of tetrahedra. Its lowest layers are held at the bulk's places, and their cut bonds are capped with H. Its top was annealed with the learned potential PET-MAD-S 1.6, and r²SCAN+rVV10 then chose among several forms. The cell has r²SCAN+rVV10's own lattice constants. For this record DFT relaxed all but the 40 held atoms of the slab's 143 (SnSi₃₂C₈H₃₆N₂O₆₄), in a periodic cell of 12.86 by 12.86 Å at 99° (1.63 nm²) that is 27.5 Å high. Any DFT that went into making the slab beforehand, as for its lattice constants, was done in our DFT code, another plane-wave PAW code.", "dft": "Plane-wave PAW DFT in VASP 6.6.1, with a cutoff of 500 eV, the Γ point alone, Gaussian smearing of 0.01 eV and a dipole correction. Each gas is one molecule in a box, at the same cutoff. The PAW datasets are VASP's C_GW_new, H_GW, N_GW_new, O_GW_new, Si and Sn_d, whose projectors are applied in real space on slabs. Structures were converged on r²SCAN+rVV10's own forces, to 0.03 eV/Å unless a doubt says otherwise, by our optimiser, in which a learned potential only chooses the next point. Each energy is then a single point from a fresh start, with its total moment held at a whole number. Where a closed shell on a slab had orbitals that polarise easily, or a narrow gap, a start with opposed moments was tried too, and a triplet if that won, if the gap was narrow or, in r²SCAN+rVV10, if one atom had filled and empty levels close together. A molecule with a small gap was tried at other total moments. Other methods began from r²SCAN+rVV10's moments, and on a slab kept an open shell's total. The lowest state is given, and that search can miss a lower one. The values in HSE06-D3(BJ), rev-vdW-DF2 and RPBE are such single points on r²SCAN+rVV10's structures, and not those methods' own minima or saddles. RPBE has no dispersion term, so can put a state that dispersion binds, as it does a large adsorbed molecule, far too high. Short launches in RPBE start each run, seed its spins, and print the charges of r²SCAN+rVV10's orbitals, which they then hold still. Their energies and forces, of which VASP can warn, aren't used.", "search": "Paths were searched with the potential PET-MAD (PET-MAD-S 1.6, learned from r²SCAN without spin), with D3(BJ) added. From 6 choices of reacting atoms it relaxed 221 poses with the bonds half made, tried to climb from 33 of them to saddles, and drove the bonds from 20 other starts, and found 29 paths, repeats included. The choices were of these sorts: at the grafted Sn, with the molecule's hydrogen going straight to the NMe₂; at the grafted Sn, with the molecule's proton passed on by an OH bonded to one Si. A second learned potential made 152 further searches for saddles and relaxed 200 poses of the adsorbed gas. 6 of the lowest paths were then tried in DFT. The record gives one that runs downhill from the gas if there is one, and otherwise the lowest, preferring those without side reactions. Each saddle has a negative curvature in DFT, and was followed down on both sides. A lower path, or another reaction altogether, may exist. Any barrier between the gas and the path's start wasn't searched for in DFT.", "clusters": "A value “on a cluster” is the slab's in HSE06-D3(BJ), plus the named method's less HSE06-D3(BJ)'s on C3H19N3O2SiSn, which is cut from each structure around the reacting atoms, with H on its 9 cut bonds. A gas is its own cluster. Those runs are PySCF's, all-electron and scalar-relativistic (X2C), with density fitting and no counterpoise correction. The functionals are in x2c-TZVPPall with added diffuse functions, and the VV10 and rVV10 terms are evaluated on densities that were converged without them. CCSD(T) is on restricted Hartree–Fock orbitals in x2c-TZVPPall, with a frozen core, and without the empty natural orbitals that MP2 and HSE06 hardly fill. MP2 adds those orbitals and the step to x2c-QZVPPall with diffuse functions, without extrapolating. Whatever the cluster leaves out, such as most of a molecule's binding by dispersion, stays the hybrid's. In six other cases, ωB97M-V's values on a cluster lay a mean 0.07 eV (6%) from its values on the whole slab in our DFT code, mostly binding more, and 0.19 eV (25%) for one adsorption.", "zero_point_terms": "They are harmonic, from the vibrations of 20 atoms at and around the reacting bonds, with all the others held. Each is for r²SCAN+rVV10's own states, and needn't suit a method whose value is between others. DFT's are from central differences of 0.03 Å, which soften the turning of an X–H, so that a free H₂'s or HF's reads up to about 200i cm⁻¹. "}, "known_errors": ["This sort of step missed our check against measurements. Against 4 measured apparent activation energies, of silanes with silica's OH and of water with Al–CH₃, with zero-point terms added, r²SCAN+rVV10 was off by 0.27 eV on average (31% of their mean size), and too low in 2. On the same structures the error was 0.26 eV (30%) in HSE06-D3(BJ), 0.28 eV (33%) in rev-vdW-DF2, 0.48 eV (56%) in RPBE. Of 5 differences over 0.3 eV between those cases, r²SCAN+rVV10 had the right sign in 3, and was off by 0.45 eV (55%) on average. One reference was measured in supercritical CO₂, and one is our slope through two measured rates. No barrier of a metal precursor, or on a nitride, was checked. As a rough test of energies, one molecule's ligand exchanges in r²SCAN+rVV10 released this share of a whole cycle's measured heat, which includes the film's condensation: 72% for Al₂O₃. These checks, and any counts of repeated searches, are from calculations in our DFT code, another code. On our DFT code's structures for 81 cases, VASP's barriers and energies differed from that code's by a mean 0.016 eV in r²SCAN+rVV10 (1.4% of their mean size), by 0.009 eV or less in HSE06-D3(BJ) and RPBE (under 1%), and by 0.031 eV in rev-vdW-DF2 (3%). In the 38 quickest of 64 cases that were repeated whole, r²SCAN+rVV10's values differed by a median 0.013 eV (1%). But three of those searches ended with another path or site, and had values up to fourfold, or 1.5 eV, apart.", "In 97 random steps of this kind, searched with one potential, a second search with twice the tries found a path more than 0.1 eV lower, or one with no barrier, in 16, where barriers averaged 0.9 eV. Three slower ones hadn't ended, and neither search can find a mechanism that wasn't among its routes.", "In our DFT code, a finer k-mesh moved barriers and reaction energies by under 0.01 eV on average (under 1%), and by 0.17 eV at most.", "Energies are electronic ones, extrapolated to no smearing, with no zero-point, thermal or entropy terms and no spin–orbit coupling. They hold for this slab and coverage, and the slab's size wasn't varied for this case."], "doubts": ["Some of these results are doubtful; see the notes after them."], "reacting_bonds": {"site_and_mechanism": "at the grafted Sn, with the molecule's proton passed on by an OH bonded to one Si", "bonds_to_form": ["Sn112–N144", "H145–O105", "H102–N136"], "bonds_to_break": ["N144–H145", "O105–H102"], "bonds_free_to_break_or_stay": ["Sn112–N136"]}, "outcome": "One saddle was found on the path.", "values": [{"quantity": "barrier", "definition": "The energy of the saddle less that of the adsorbed complex. The path itself starts 0.33 eV above the latter, and no barrier between those two was calculated.", "eV": null}, {"quantity": "saddle's energy from the gas", "definition": "The energy of the saddle less that of the reactants apart. It's negative where the saddle lies below the gas's level.", "eV": null}, {"quantity": "reverse barrier", "definition": "The energy of the saddle less that of the path's end.", "eV": null}, {"quantity": "adsorption energy", "definition": "The energy of the adsorbed complex less that of the reactants apart. It's negative where the gas binds, before it reacts. Only places near the reacting sites were searched.", "eV": {"r²SCAN+rVV10": -0.67, "CCSD(T) on a cluster": -0.66, "HSE06-D3(BJ)": -0.67, "rev-vdW-DF2": -0.63, "RPBE": -0.31, "ωB97M-V on a cluster": -0.67}, "agreement": "The slab's 3 methods with dispersion agree on the sign, and span 0.04 eV, or 6% of r²SCAN+rVV10's value. RPBE, without dispersion, has the same sign as r²SCAN+rVV10.", "zero_point_term_to_add_eV": {"r²SCAN+rVV10": 0.1}}, {"quantity": "reaction energy", "definition": "The energy of the products apart less that of the reactants apart. It's negative where the step releases energy. The surface after was relaxed from this path's end, and may not be in its lowest form.", "eV": {"r²SCAN+rVV10": -0.04, "CCSD(T) on a cluster": 0.01, "HSE06-D3(BJ)": -0.05, "rev-vdW-DF2": 0.02, "RPBE": -0.39, "ωB97M-V on a cluster": -0.02}, "agreement": "The slab's 3 methods with dispersion lie on both sides of zero, and span 0.07 eV. RPBE, without dispersion, has the same sign as r²SCAN+rVV10.", "zero_point_term_to_add_eV": {"r²SCAN+rVV10": 0.06}}, {"quantity": "reaction energy before anything leaves", "definition": "The energy of the path's end less that of the reactants apart.", "eV": {"r²SCAN+rVV10": -0.46, "CCSD(T) on a cluster": -0.39, "HSE06-D3(BJ)": -0.47, "rev-vdW-DF2": -0.38, "RPBE": -0.45, "ωB97M-V on a cluster": -0.42}, "agreement": "The slab's 3 methods with dispersion agree on the sign, and span 0.09 eV, or 20% of r²SCAN+rVV10's value. RPBE, without dispersion, has the same sign as r²SCAN+rVV10.", "zero_point_term_to_add_eV": {"r²SCAN+rVV10": 0.09}}, {"quantity": "desorption energy of what leaves", "definition": "The energy of the products apart less that of the path's end. It includes the surface's relaxation afterwards, and no barrier to it was searched for.", "eV": {"r²SCAN+rVV10": 0.42, "CCSD(T) on a cluster": 0.41, "HSE06-D3(BJ)": 0.43, "rev-vdW-DF2": 0.4, "RPBE": 0.06, "ωB97M-V on a cluster": 0.4}, "agreement": "The slab's 3 methods with dispersion agree on the sign, and span 0.03 eV, or 7% of r²SCAN+rVV10's value. RPBE, without dispersion, has the same sign as r²SCAN+rVV10.", "zero_point_term_to_add_eV": {"r²SCAN+rVV10": -0.03}}], "notes": ["N144–H145 parted between intermediate 1 and the path's end, along a rough scan that rose by 0.05 eV at most and stayed below the highest saddle.", "Where two minima follow each other on the path, the saddle between them wasn't located. They can differ in conformation or in bonding.", "A separate search over sites and conformers found no product of this equation alone that lies more than 0.05 eV below this path's.", "No rate is given, since the barrier or the vibrations that were calculated don't support one.", "HSE06-D3(BJ)'s exact exchange is on VASP's coarser grid (PRECFOCK = Fast). "], "states": {"about": "All of these are r²SCAN+rVV10's, unless a key names another method. An atom's number is its place in the cell, and a bonded neighbour is any atom within about 1.3 times the sum of the covalent radii, which at a saddle can be a mere contact. Energies count from the surface before the step, with any arriving gas far away. An imaginary wavenumber is from DFT's curvature along a direction that the optimiser's model gave, so its size is roughly a lower limit. Stiff vibrations are the harmonic ones above 1300 cm⁻¹, of the atoms around the reacting bonds alone. A slab's gap and edges are those of the whole thin slab at its k-points, surface states and underside included, so they aren't the material's own. Where a molecule has no bound empty level, its LUMO is a state of its box. The dipole is the whole cell's, and is positive where its positive end is on top. Bader's charges are from VASP's smooth valence density, in basins that critic2 found, and in tests lay up to 0.23 e from those of our DFT code (about 6% of Si's, and 10% of H's). ", "in_order": [{"state": "the surface before the step", "is": "a minimum", "lengths_Å": {"H102–N136": 1.89, "O105–H102": 0.99, "Sn112–N136": 2.07}, "bonded_neighbours_Å": {"H102": "O105 0.99", "O105": "H102 0.99, Si81 1.61", "Sn112": "O98 1.97, N136 2.07, N127 2.07, C114 2.20", "N136": "C135 1.46, C137 1.47, Sn112 2.07"}, "bader_charges_e": {"H102": 0.72, "O105": -1.55, "Sn112": 1.93, "N136": -1.22}, "gap_eV": {"r²SCAN+rVV10": 3.95, "HSE06-D3(BJ)": 4.94}, "band_edges_from_the_vacuum_eV": {"r²SCAN+rVV10": {"highest_filled": -5.4, "lowest_empty": -1.45}, "HSE06-D3(BJ)": {"highest_filled": -6.05, "lowest_empty": -1.11}}, "dipole_e_Å": 0.89}, {"state": "the arriving gas", "is": "a molecule of NH₃", "lengths_Å": {"N144–H145": 1.01}, "stiff_vibrations_per_cm": [1663, 1665, 3449, 3570, 3574], "bonded_neighbours_Å": {"N144": "H146 1.01, H145 1.01, H147 1.01", "H145": "N144 1.01"}, "bader_charges_e": {"N144": -1.23, "H145": 0.41}, "homo_lumo_gap_eV": {"r²SCAN+rVV10": 6.21, "HSE06-D3(BJ)": 6.75}}, {"state": "the adsorbed complex", "is": "a minimum off the path, the lowest that was found with the gas whole, which may lie at another site", "energy_eV": -0.67, "lengths_Å": {"N144–H145": 1.02, "N144–H103": 1.86, "N144–H111": 2.04}, "bonded_neighbours_Å": {"H103": "O99 0.99", "H111": "O108 0.97", "N144": "H147 1.02, H145 1.02, H146 1.02", "H145": "N144 1.02"}, "bader_charges_e": {"H103": 0.66, "H111": 0.69, "N144": -1.33, "H145": 0.45, "sum over the atoms from the gas": 0.06}, "gap_eV": {"r²SCAN+rVV10": 3.96, "HSE06-D3(BJ)": 4.94}, "dipole_e_Å": 1.11}, {"state": "the path's start", "is": "a minimum", "energy_eV": -0.34, "lengths_Å": {"Sn112–N144": 4.87, "H145–O105": 3.52, "H102–N136": 1.67, "N144–H145": 1.01, "O105–H102": 1.02, "Sn112–N136": 2.08}}, {"state": "the saddle", "is": "a saddle", "energy_eV": 0.09, "lengths_Å": {"Sn112–N144": 2.53, "H145–O105": 2.47, "H102–N136": 1.27, "N144–H145": 1.02, "O105–H102": 1.21, "Sn112–N136": 2.19}, "angles_deg": {"H145–N144–Sn112": 119, "N136–Sn112–N144": 72, "N144–H145–O105": 106, "H102–O105–H145": 59, "O105–H102–N136": 171, "Sn112–N136–H102": 100}, "imaginary_wavenumber_per_cm": 425, "bonded_neighbours_Å": {"H102": "O105 1.21, N136 1.27", "O105": "H102 1.21, Si81 1.59", "Sn112": "O98 1.97, N127 2.11, N136 2.19, N144 2.53, C114 2.25", "N136": "H102 1.27, C135 1.47, C137 1.47, Sn112 2.19", "N144": "H147 1.02, H145 1.02, H146 1.02, Sn112 2.53", "H145": "N144 1.02"}, "bader_charges_e": {"H102": 0.6, "O105": -1.52, "Sn112": 1.98, "N136": -1.23, "N144": -1.34, "H145": 0.46}, "gap_eV": {"r²SCAN+rVV10": 3.75, "HSE06-D3(BJ)": 4.64}, "dipole_e_Å": 1.15}, {"state": "intermediate 1", "is": "a minimum", "energy_eV": 0.03, "lengths_Å": {"Sn112–N144": 2.32, "H145–O105": 2.29, "H102–N136": 1.07, "N144–H145": 1.02, "O105–H102": 1.57, "Sn112–N136": 2.37}}, {"state": "the path's end", "is": "a minimum", "energy_eV": -0.46, "lengths_Å": {"Sn112–N144": 2.05, "H145–O105": 1.01, "H102–N136": 1.02, "N144–H145": 1.72, "O105–H102": 2.05, "Sn112–N136": 4.69}, "bonded_neighbours_Å": {"H102": "N136 1.02", "O105": "H145 1.01, Si81 1.62", "Sn112": "O98 1.96, N144 2.05, N127 2.11, C114 2.19", "N136": "H102 1.02, C135 1.45, C137 1.46", "N144": "H146 1.02, H147 1.02, Sn112 2.05", "H145": "O105 1.01"}, "bader_charges_e": {"H102": 0.46, "O105": -1.5, "Sn112": 1.94, "N136": -1.18, "N144": -1.41, "H145": 0.66}, "gap_eV": {"r²SCAN+rVV10": 3.55, "HSE06-D3(BJ)": 4.6}, "dipole_e_Å": 0.84}, {"state": "the surface after the step", "is": "a minimum", "lengths_Å": {"Sn112–N144": 2.05, "H145–O105": 0.99, "N144–H145": 1.83}, "stiff_vibrations_per_cm": [1547, 3156, 3410, 3536], "bonded_neighbours_Å": {"O105": "H145 0.99, Si81 1.62", "Sn112": "O98 1.95, N144 2.05, N127 2.11, C114 2.19", "N144": "H147 1.02, H146 1.02, Sn112 2.05", "H145": "O105 0.99"}, "bader_charges_e": {"O105": -1.51, "Sn112": 1.93, "N144": -1.37, "H145": 0.67}, "gap_eV": {"r²SCAN+rVV10": 4.21, "HSE06-D3(BJ)": 5.1}, "band_edges_from_the_vacuum_eV": {"r²SCAN+rVV10": {"highest_filled": -5.8, "lowest_empty": -1.59}, "HSE06-D3(BJ)": {"highest_filled": -6.42, "lowest_empty": -1.32}}, "dipole_e_Å": 0.95}, {"state": "the leaving gas", "is": "a molecule of C₂H₇N", "lengths_Å": {"H102–N136": 1.01}, "bonded_neighbours_Å": {"H102": "N136 1.01", "N136": "H102 1.01, C137 1.45, C135 1.45"}, "bader_charges_e": {"H102": 0.39, "N136": -1.14}, "homo_lumo_gap_eV": {"r²SCAN+rVV10": 5.13, "HSE06-D3(BJ)": 5.61}}]}, "structures": {"about": "Positions in Å of the reacting groups and the atoms that hold them, with the vacuum along +z. The slab is periodic in its plane, so two bonded atoms may be printed a cell apart. The minima and saddles are r²SCAN+rVV10's.", "the path's start": "Si81 5.09 12.20 12.78; O98 1.31 11.19 13.91; H102 4.24 11.32 14.83; O105 4.97 11.33 14.13; Sn112 1.41 10.68 15.82; C114 0.44 8.73 16.19; N127 0.51 12.30 16.64; C135 3.75 12.07 17.12; N136 3.42 10.96 16.24; C137 4.18 9.76 16.61; H138 3.10 12.92 16.93; H139 4.80 12.38 16.95; H140 3.67 11.81 18.19; H141 5.26 9.97 16.52; H142 3.99 9.45 17.65; H143 3.95 8.93 15.94; N144 3.74 14.89 15.09; H145 4.34 14.40 15.74; H146 4.10 14.70 14.16; H147 3.89 15.88 15.24", "the saddle": "Si81 5.13 12.08 12.80; O98 1.45 11.35 13.77; H102 4.37 11.19 15.22; O105 4.98 11.28 14.17; Sn112 1.71 11.34 15.73; C114 0.49 9.55 16.35; N127 0.59 13.07 16.22; C135 4.28 11.66 17.44; N136 3.77 10.89 16.30; C137 4.14 9.48 16.49; H138 3.98 12.71 17.38; H139 5.38 11.62 17.45; H140 3.92 11.25 18.39; H141 5.24 9.40 16.52; H142 3.75 9.08 17.44; H143 3.79 8.87 15.67; N144 3.15 13.34 15.17; H145 4.15 13.29 15.35; H146 3.08 13.32 14.15; H147 2.82 14.26 15.46", "the path's end": "Si81 5.09 12.19 12.79; O98 1.20 11.36 13.65; H102 5.54 10.85 16.02; O105 4.82 11.46 14.21; Sn112 1.13 11.51 15.60; C114 1.00 9.46 16.35; N127 -0.51 12.82 15.76; C135 6.35 11.61 17.71; N136 5.51 10.64 17.02; C137 5.99 9.28 17.22; H138 6.04 12.63 17.45; H139 7.42 11.51 17.47; H140 6.24 11.49 18.80; H141 7.07 9.16 17.00; H142 5.84 8.99 18.27; H143 5.44 8.59 16.59; N144 2.92 12.45 15.89; H145 4.09 11.85 14.78; H146 2.84 13.46 15.78; H147 3.37 12.24 16.77"}, "notes_on_the_results": {"doubts": ["Another proposed path, which might be lower, came to nothing in DFT. Its hardest step came after the ligand was freed."]}, "run_times": ["search for the lowest product with the learned potential PET-MAD and D3(BJ), 2 runs (147 to 153 atoms): 520 to 951 s each on 16 vCPUs (AMD EPYC, Intel Xeon).", "first guesses at the step's saddles with the learned potential PET-MAD and D3(BJ), 2 runs (147 to 153 atoms): 771 to 1,155 s each on 16 vCPUs (AMD EPYC).", "relaxations with a learned potential, and not DFT, 3 runs (137 to 147 atoms): 41 to 51 s each on one shared H100.", "checks of the proposed structures with the learned potential PET-MAD and D3(BJ), 3 runs (147 to 153 atoms): 82 to 525 s each on 8 vCPUs (AMD EPYC, Intel Xeon).", "search for the step's paths with the learned potential PET-MAD and D3(BJ) (147 atoms): 7,664 s on 16 vCPUs (AMD EPYC).", "searches for saddles and their ends with a learned potential, and not DFT, 3 runs (147 atoms): 6 to 302 s each on one shared H100.", "single points of a molecule or a capped cluster in HSE06-D3(BJ), ωB97M-V, r²SCAN+rVV10, in a triple-zeta basis, in PySCF, 4 runs (4 to 25 atoms): 7 to 258 s each on 8 vCPUs (AMD EPYC, Intel Xeon).", "CCSD(T) of a molecule or a capped cluster in a triple-zeta basis, with MP2 in a quadruple-zeta one, in PySCF, 2 runs (19 to 25 atoms): 534 to 2,337 s each on 16 vCPUs (AMD EPYC, Intel Xeon).", "CCSD(T) of a molecule or a capped cluster in a triple-zeta basis, with MP2 in a quadruple-zeta one, in PySCF, 2 runs (4 to 10 atoms): 7 to 21 s each on 8 vCPUs (AMD EPYC, Intel Xeon).", "single points of a molecule or a capped cluster in HSE06-D3(BJ), ωB97M-V, r²SCAN+rVV10, in a triple-zeta basis, in PySCF, 3 runs (29 atoms): 182 to 222 s each on 16 vCPUs (AMD EPYC, Intel Xeon).", "CCSD(T) of a molecule or a capped cluster in a triple-zeta basis, with MP2 in a quadruple-zeta one, in PySCF, in which at least one calculation stopped for want of memory, 3 runs (29 atoms): 91 to 98 s each on 16 vCPUs (AMD EPYC).", "CCSD(T) of a molecule or a capped cluster in a triple-zeta basis, with MP2 in a quadruple-zeta one, in PySCF, 3 runs (29 atoms): 2,010 to 2,366 s each on 32 vCPUs (AMD EPYC, Intel Xeon)."]}